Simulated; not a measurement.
{"formula": "Sc5RhIn4", "space_group": "P4/mmm", "property": "electric field gradients and quadrupole couplings", "method": {"name": "r²SCAN", "program": "dft", "known_error": "In our tests on 74 crystals, none a known magnet or with a U, 83 quadrupole couplings lay typically 10% from the measured ones, but small ones can be far off, and in four salts with nearly degenerate d orbitals Fe's Mössbauer splittings were mostly 1.6 to 3 times too large."}, "notes": ["The gradients are for atoms at rest. Vzz is the tensor's principal value of largest size. A coupling is the size of eQVzz/h, for the isotope's tabulated quadrupole moment Q (Stone, IAEA, INDC(NDS)-0833, 2021). A site's number counts its element's sites in the structure's order.", "Spin–orbit coupling is left out, which can move the gradients at and beside In. In our tests it moved some heavy elements' by next to nothing, and Bi's in Bi₂Se₃ by over half.", "The gradients are those of the magnetic state, whose order, uneven filling of the orbitals or slight distortion can give a site a gradient or an asymmetry that the structure's symmetry forbids. Where it makes a site's atoms differ, the largest is given. An NQR line leaves out the hyperfine field of that order, which would split it.", "The remaining notes are on the crystal's structure and ground state.", "r²SCAN can give a metal moments that are too large, or that the real one lacks, and can choose the wrong order."], "caution": "Some of these results are doubtful; see the notes after them.", "values": {"sites": {"Sc1": {"Vzz_1e21_V_per_m2": 1.2, "asymmetry": 0.0, "isotope": "45Sc", "quadrupole_coupling_size_MHz": 6.37, "highest_NQR_line_MHz": 1.36}, "Sc2": {"Vzz_1e21_V_per_m2": 1.24, "asymmetry": 0.0, "isotope": "45Sc", "quadrupole_coupling_size_MHz": 6.57, "highest_NQR_line_MHz": 1.41}, "Sc3": {"Vzz_1e21_V_per_m2": -0.13, "asymmetry": 0.0, "isotope": "45Sc", "quadrupole_coupling_size_MHz": 0.701, "highest_NQR_line_MHz": 0.15}, "Rh": {"Vzz_1e21_V_per_m2": 2.89, "asymmetry": 0.0}, "In1": {"Vzz_1e21_V_per_m2": -13.6, "asymmetry": 0.0, "Vzz_axis": "along c", "isotope": "115In", "quadrupole_coupling_size_MHz": 254, "highest_NQR_line_MHz": 42.3}, "In2": {"Vzz_1e21_V_per_m2": -11.2, "asymmetry": 0.0, "Vzz_axis": "along c", "isotope": "115In", "quadrupole_coupling_size_MHz": 209, "highest_NQR_line_MHz": 34.8}}}, "structure": {"cell": {"a": 3.189, "c": 20.842}, "sites": [["Sc", "1a", 0, 0, 0], ["Sc", "2g", 0, 0, 0.21], ["Sc", "2g", 0, 0, 0.422], ["Rh", "1d", 0.5, 0.5, 0.5], ["In", "2h", 0.5, 0.5, 0.1049], ["In", "2h", 0.5, 0.5, 0.314]], "relaxed_in": "r²SCAN", "starting_structure": "a calculated one from the Alexandria database"}, "ground_state": {"method": "r²SCAN", "program": "dft", "energy_above_hull_meV_per_atom": 13, "magnetic_order": "ferrimagnetic", "kind_of_order_is_decided_in_this_method": false}, "notes_on_the_results": {"notes": ["By Löwdin's projections, In1's p orbital along the axis of Vzz holds 1.04 electrons, and the two across it 0.76 each on average; In2's p orbital along the axis of Vzz holds 1.04 electrons, and the two across it 0.77 each on average. These counts move charge from anions to cations, so they compare only between sites with like neighbours, and to about 0.03 electron. In our tests such counts followed large changes of a gradient, but not always those of about 10%.", "At Sc1, Sc2, Sc3 and Rh, a coarser mesh of k-points may change the gradient by up to a quarter, or by 0.04 × 10²¹ V/m² where it is small.", "The remaining notes are on the crystal's structure and ground state.", "The magnetic order is undecided, since the lowest states are too close to rank with confidence."]}, "run_times": {"this_property": ["r²SCAN single point with electric field gradients, 2 runs (10 atoms, spin-polarised): 37 s (900 k-points) and 64 s (1,944 k-points) on 16 vCPUs (AMD EPYC).", "r²SCAN single point (10 atoms, 484 k-points, spin-polarised): 27 s on 16 vCPUs (AMD EPYC).", "Together these used 34 vCPU-minutes."]}}